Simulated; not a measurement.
{"series": "A molecule breaks one of a surface atom's bonds (the etchant: MeOH; the proton's relay: none; the surface: Si(100)-(2×1), with one X on each dimer atom; the site: 1; the bond: to X; the atom's end groups: X; the atom's bonds to the solid: 3)", "what_changes": "the halogen X", "about": "These values are gathered from the members' own records, and the series may have further members that aren't given here. A pair of members is compared in the methods that have both. The methods disagree on it if two put it in opposite orders, each by more than any stated margin, and it's otherwise too close to tell if one is within that margin. Signs are counted likewise. A percentage is null where the mean size is within the margin. Agreement between methods doesn't show that they're right.", "quantities": [{"quantity": "the barrier from the lowest earlier minimum on the surface to the saddle, in eV", "methods_and_checks": ["Plane-wave PAW DFT on slabs in VASP 6.6.1, with no zero-point terms. A learned potential proposed the structures, r²SCAN+rVV10 converged them, and any other method is a single point on those. Where 17 saddles from the same search were set against experiments, mostly for small molecules on silicon and metals, r²SCAN+rVV10's energy from the gas was off by 0.38 eV on average (70% of their mean size), and too low in 16. Against seven measured activation energies of eliminations from silanes, halodisilanes and germanes in the gas, r²SCAN+rVV10 with zero-point terms was off by 0.18 eV on average (8%), and missed our mark on the changes between like reactions (0.28 eV off, or about 100% of their mean size). On those molecules ωB97M-V (7%) and CCSD(T) (5%) met our marks. The highest step of one atom's removal didn't predict the measured activation energies of eight whole etches of Si and SiO₂, and missed our mark. Three of those, all by halogens or their atoms, had a stage for which no path to a stable product was found, and the other five were off by 0.8 eV on average (about 80%). These checks, and any counts of repeated searches, are from calculations in our DFT code, another code. The quickest 26 of 28 steps that were searched afresh in both codes had the same sort of outcome, though in one a search found only a part of the path. Their r²SCAN+rVV10 barriers and other energies differed by a mean 0.018 eV (under 2%), and by at most 0.05 eV but for two reaction energies (0.13 and 0.28 eV), whose searches probably found different products. The other 2 weren't compared. RPBE has no dispersion term, so can put a state that dispersion binds, as it does a large adsorbed molecule, far too high. The methods' agreement is therefore also counted without it. A value “on a cluster” is a hybrid's on the slab, corrected to the named method on a cluster that is cut from it, and so isn't independent of that hybrid's."], "members": [{"member": "F", "r²SCAN+rVV10": 0.86, "CCSD(T) on a cluster": 0.96, "HSE06-D3(BJ)": 0.85, "rev-vdW-DF2": 0.71, "RPBE": 0.9, "ωB97M-V on a cluster": 0.87}, {"member": "Cl", "r²SCAN+rVV10": 0.58, "CCSD(T) on a cluster": 0.66, "HSE06-D3(BJ)": 0.64, "rev-vdW-DF2": 0.51, "RPBE": 1.37, "ωB97M-V on a cluster": 0.57}, {"member": "Br", "r²SCAN+rVV10": 0.89, "CCSD(T) on a cluster": 0.89, "HSE06-D3(BJ)": 0.94, "rev-vdW-DF2": 0.84, "RPBE": 1.73, "ωB97M-V on a cluster": 0.91}, {"member": "I", "note": "Its own record lists a doubt. Its layer is crowded, and the value includes that strain or its relief.", "r²SCAN+rVV10": 1.76, "HSE06-D3(BJ)": 1.71, "rev-vdW-DF2": 1.57, "RPBE": 2.51, "ωB97M-V on a cluster": 1.67}], "agreement": {"margin": 0.03, "all methods but CCSD(T) on a cluster and RPBE and ωB97M-V on a cluster": {"on_each_member's_sign": {"agree": 4, "disagree": 0}, "on_each_pair's_order": {"agree": 5, "disagree": 0, "too_close_to_tell": 1}}, "all methods": {"on_each_member's_sign": {"agree": 4, "disagree": 0}, "on_each_pair's_order": {"agree": 4, "disagree": 2}}, "HSE06-D3(BJ) against r²SCAN+rVV10": {"on_each_member's_sign": {"agree": 4, "disagree": 0}, "on_each_pair's_order": {"agree": 5, "disagree": 0, "too_close_to_tell": 1}, "mean_difference": 0.0125, "mean_absolute_difference_as_percent_of_the_mean_size": 4.2, "mean_absolute_difference_in_changes_between_members_as_percent_of_their_mean_size": 10.9}, "rev-vdW-DF2 against r²SCAN+rVV10": {"on_each_member's_sign": {"agree": 4, "disagree": 0}, "on_each_pair's_order": {"agree": 5, "disagree": 0, "too_close_to_tell": 1}, "mean_difference": -0.115, "mean_absolute_difference_as_percent_of_the_mean_size": 11.2, "mean_absolute_difference_in_changes_between_members_as_percent_of_their_mean_size": 14.0}, "RPBE against r²SCAN+rVV10": {"on_each_member's_sign": {"agree": 4, "disagree": 0}, "on_each_pair's_order": {"agree": 4, "disagree": 1, "too_close_to_tell": 1}, "mean_difference": 0.605, "mean_absolute_difference_as_percent_of_the_mean_size": 59.2, "mean_absolute_difference_in_changes_between_members_as_percent_of_their_mean_size": 68.3}, "ωB97M-V on a cluster against r²SCAN+rVV10": {"on_each_member's_sign": {"agree": 4, "disagree": 0}, "on_each_pair's_order": {"agree": 5, "disagree": 0, "too_close_to_tell": 1}, "mean_difference": -0.0175, "mean_absolute_difference_as_percent_of_the_mean_size": 3.2, "mean_absolute_difference_in_changes_between_members_as_percent_of_their_mean_size": 9.8}, "CCSD(T) on a cluster against r²SCAN+rVV10": {"on_each_member's_sign": {"agree": 3, "disagree": 0}, "on_each_pair's_order": {"agree": 2, "disagree": 0, "too_close_to_tell": 1}, "mean_difference": 0.06, "mean_absolute_difference_as_percent_of_the_mean_size": 7.7, "mean_absolute_difference_in_changes_between_members_as_percent_of_their_mean_size": 32.3}}}, {"quantity": "the largest rise on the whole way from the reactants to the products, any desorption included, in eV", "methods_and_checks": ["Plane-wave PAW DFT on slabs in VASP 6.6.1, with no zero-point terms. A learned potential proposed the structures, r²SCAN+rVV10 converged them, and any other method is a single point on those. Where 17 saddles from the same search were set against experiments, mostly for small molecules on silicon and metals, r²SCAN+rVV10's energy from the gas was off by 0.38 eV on average (70% of their mean size), and too low in 16. Against seven measured activation energies of eliminations from silanes, halodisilanes and germanes in the gas, r²SCAN+rVV10 with zero-point terms was off by 0.18 eV on average (8%), and missed our mark on the changes between like reactions (0.28 eV off, or about 100% of their mean size). On those molecules ωB97M-V (7%) and CCSD(T) (5%) met our marks. The highest step of one atom's removal didn't predict the measured activation energies of eight whole etches of Si and SiO₂, and missed our mark. Three of those, all by halogens or their atoms, had a stage for which no path to a stable product was found, and the other five were off by 0.8 eV on average (about 80%). These checks, and any counts of repeated searches, are from calculations in our DFT code, another code. The quickest 26 of 28 steps that were searched afresh in both codes had the same sort of outcome, though in one a search found only a part of the path. Their r²SCAN+rVV10 barriers and other energies differed by a mean 0.018 eV (under 2%), and by at most 0.05 eV but for two reaction energies (0.13 and 0.28 eV), whose searches probably found different products. The other 2 weren't compared. RPBE has no dispersion term, so can put a state that dispersion binds, as it does a large adsorbed molecule, far too high. The methods' agreement is therefore also counted without it. A value “on a cluster” is a hybrid's on the slab, corrected to the named method on a cluster that is cut from it, and so isn't independent of that hybrid's."], "members": [{"member": "F", "r²SCAN+rVV10": 0.86, "CCSD(T) on a cluster": 0.96, "HSE06-D3(BJ)": 0.85, "rev-vdW-DF2": 0.71, "RPBE": 0.98, "ωB97M-V on a cluster": 0.87}, {"member": "Cl", "r²SCAN+rVV10": 0.58, "CCSD(T) on a cluster": 0.66, "HSE06-D3(BJ)": 0.64, "rev-vdW-DF2": 0.51, "RPBE": 1.44, "ωB97M-V on a cluster": 0.57}, {"member": "Br", "r²SCAN+rVV10": 0.89, "CCSD(T) on a cluster": 0.89, "HSE06-D3(BJ)": 0.94, "rev-vdW-DF2": 0.84, "RPBE": 1.8, "ωB97M-V on a cluster": 0.91}, {"member": "I", "note": "Its own record lists a doubt. Its layer is crowded, and the value includes that strain or its relief.", "r²SCAN+rVV10": 1.76, "HSE06-D3(BJ)": 1.71, "rev-vdW-DF2": 1.57, "RPBE": 2.55, "ωB97M-V on a cluster": 1.67}], "agreement": {"margin": 0.03, "all methods but CCSD(T) on a cluster and RPBE and ωB97M-V on a cluster": {"on_each_member's_sign": {"agree": 4, "disagree": 0}, "on_each_pair's_order": {"agree": 5, "disagree": 0, "too_close_to_tell": 1}}, "all methods": {"on_each_member's_sign": {"agree": 4, "disagree": 0}, "on_each_pair's_order": {"agree": 4, "disagree": 2}}, "HSE06-D3(BJ) against r²SCAN+rVV10": {"on_each_member's_sign": {"agree": 4, "disagree": 0}, "on_each_pair's_order": {"agree": 5, "disagree": 0, "too_close_to_tell": 1}, "mean_difference": 0.0125, "mean_absolute_difference_as_percent_of_the_mean_size": 4.2, "mean_absolute_difference_in_changes_between_members_as_percent_of_their_mean_size": 10.9}, "rev-vdW-DF2 against r²SCAN+rVV10": {"on_each_member's_sign": {"agree": 4, "disagree": 0}, "on_each_pair's_order": {"agree": 5, "disagree": 0, "too_close_to_tell": 1}, "mean_difference": -0.115, "mean_absolute_difference_as_percent_of_the_mean_size": 11.2, "mean_absolute_difference_in_changes_between_members_as_percent_of_their_mean_size": 14.0}, "RPBE against r²SCAN+rVV10": {"on_each_member's_sign": {"agree": 4, "disagree": 0}, "on_each_pair's_order": {"agree": 4, "disagree": 1, "too_close_to_tell": 1}, "mean_difference": 0.67, "mean_absolute_difference_as_percent_of_the_mean_size": 65.5, "mean_absolute_difference_in_changes_between_members_as_percent_of_their_mean_size": 68.3}, "ωB97M-V on a cluster against r²SCAN+rVV10": {"on_each_member's_sign": {"agree": 4, "disagree": 0}, "on_each_pair's_order": {"agree": 5, "disagree": 0, "too_close_to_tell": 1}, "mean_difference": -0.0175, "mean_absolute_difference_as_percent_of_the_mean_size": 3.2, "mean_absolute_difference_in_changes_between_members_as_percent_of_their_mean_size": 9.8}, "CCSD(T) on a cluster against r²SCAN+rVV10": {"on_each_member's_sign": {"agree": 3, "disagree": 0}, "on_each_pair's_order": {"agree": 2, "disagree": 0, "too_close_to_tell": 1}, "mean_difference": 0.06, "mean_absolute_difference_as_percent_of_the_mean_size": 7.7, "mean_absolute_difference_in_changes_between_members_as_percent_of_their_mean_size": 32.3}}}, {"quantity": "the saddle's energy from the gas, in eV", "methods_and_checks": ["Plane-wave PAW DFT on slabs in VASP 6.6.1, with no zero-point terms. A learned potential proposed the structures, r²SCAN+rVV10 converged them, and any other method is a single point on those. Where 17 saddles from the same search were set against experiments, mostly for small molecules on silicon and metals, r²SCAN+rVV10's energy from the gas was off by 0.38 eV on average (70% of their mean size), and too low in 16. Against seven measured activation energies of eliminations from silanes, halodisilanes and germanes in the gas, r²SCAN+rVV10 with zero-point terms was off by 0.18 eV on average (8%), and missed our mark on the changes between like reactions (0.28 eV off, or about 100% of their mean size). On those molecules ωB97M-V (7%) and CCSD(T) (5%) met our marks. The highest step of one atom's removal didn't predict the measured activation energies of eight whole etches of Si and SiO₂, and missed our mark. Three of those, all by halogens or their atoms, had a stage for which no path to a stable product was found, and the other five were off by 0.8 eV on average (about 80%). These checks, and any counts of repeated searches, are from calculations in our DFT code, another code. The quickest 26 of 28 steps that were searched afresh in both codes had the same sort of outcome, though in one a search found only a part of the path. Their r²SCAN+rVV10 barriers and other energies differed by a mean 0.018 eV (under 2%), and by at most 0.05 eV but for two reaction energies (0.13 and 0.28 eV), whose searches probably found different products. The other 2 weren't compared. RPBE has no dispersion term, so can put a state that dispersion binds, as it does a large adsorbed molecule, far too high. The methods' agreement is therefore also counted without it. A value “on a cluster” is a hybrid's on the slab, corrected to the named method on a cluster that is cut from it, and so isn't independent of that hybrid's."], "members": [{"member": "F", "r²SCAN+rVV10": 0.27, "CCSD(T) on a cluster": 0.47, "HSE06-D3(BJ)": 0.38, "rev-vdW-DF2": 0.2, "RPBE": 0.98, "ωB97M-V on a cluster": 0.35}, {"member": "Cl", "r²SCAN+rVV10": 0.38, "CCSD(T) on a cluster": 0.49, "HSE06-D3(BJ)": 0.46, "rev-vdW-DF2": 0.32, "RPBE": 1.44, "ωB97M-V on a cluster": 0.4}, {"member": "Br", "r²SCAN+rVV10": 0.65, "CCSD(T) on a cluster": 0.68, "HSE06-D3(BJ)": 0.72, "rev-vdW-DF2": 0.63, "RPBE": 1.8, "ωB97M-V on a cluster": 0.7}, {"member": "I", "note": "Its own record lists a doubt. Its layer is crowded, and the value includes that strain or its relief.", "r²SCAN+rVV10": 1.51, "HSE06-D3(BJ)": 1.46, "rev-vdW-DF2": 1.34, "RPBE": 2.55, "ωB97M-V on a cluster": 1.44}], "agreement": {"margin": 0.03, "all methods but CCSD(T) on a cluster and RPBE and ωB97M-V on a cluster": {"on_each_member's_sign": {"agree": 4, "disagree": 0}, "on_each_pair's_order": {"agree": 6, "disagree": 0}}, "all methods": {"on_each_member's_sign": {"agree": 4, "disagree": 0}, "on_each_pair's_order": {"agree": 5, "disagree": 0, "too_close_to_tell": 1}}, "HSE06-D3(BJ) against r²SCAN+rVV10": {"on_each_member's_sign": {"agree": 4, "disagree": 0}, "on_each_pair's_order": {"agree": 6, "disagree": 0}, "mean_difference": 0.0525, "mean_absolute_difference_as_percent_of_the_mean_size": 11.0, "mean_absolute_difference_in_changes_between_members_as_percent_of_their_mean_size": 12.3}, "rev-vdW-DF2 against r²SCAN+rVV10": {"on_each_member's_sign": {"agree": 4, "disagree": 0}, "on_each_pair's_order": {"agree": 6, "disagree": 0}, "mean_difference": -0.08, "mean_absolute_difference_as_percent_of_the_mean_size": 11.4, "mean_absolute_difference_in_changes_between_members_as_percent_of_their_mean_size": 11.5}, "RPBE against r²SCAN+rVV10": {"on_each_member's_sign": {"agree": 4, "disagree": 0}, "on_each_pair's_order": {"agree": 6, "disagree": 0}, "mean_difference": 0.99, "mean_absolute_difference_as_percent_of_the_mean_size": 140.9, "mean_absolute_difference_in_changes_between_members_as_percent_of_their_mean_size": 33.6}, "ωB97M-V on a cluster against r²SCAN+rVV10": {"on_each_member's_sign": {"agree": 4, "disagree": 0}, "on_each_pair's_order": {"agree": 6, "disagree": 0}, "mean_difference": 0.02, "mean_absolute_difference_as_percent_of_the_mean_size": 7.8, "mean_absolute_difference_in_changes_between_members_as_percent_of_their_mean_size": 12.0}, "CCSD(T) on a cluster against r²SCAN+rVV10": {"on_each_member's_sign": {"agree": 3, "disagree": 0}, "on_each_pair's_order": {"agree": 2, "disagree": 0, "too_close_to_tell": 1}, "mean_difference": 0.113, "mean_absolute_difference_as_percent_of_the_mean_size": 26.2, "mean_absolute_difference_in_changes_between_members_as_percent_of_their_mean_size": 44.7}}}, {"quantity": "the adsorption energy, in eV", "methods_and_checks": ["Plane-wave PAW DFT on slabs in VASP 6.6.1, with no zero-point terms. A learned potential proposed the structures, r²SCAN+rVV10 converged them, and any other method is a single point on those. Where 17 saddles from the same search were set against experiments, mostly for small molecules on silicon and metals, r²SCAN+rVV10's energy from the gas was off by 0.38 eV on average (70% of their mean size), and too low in 16. Against seven measured activation energies of eliminations from silanes, halodisilanes and germanes in the gas, r²SCAN+rVV10 with zero-point terms was off by 0.18 eV on average (8%), and missed our mark on the changes between like reactions (0.28 eV off, or about 100% of their mean size). On those molecules ωB97M-V (7%) and CCSD(T) (5%) met our marks. The highest step of one atom's removal didn't predict the measured activation energies of eight whole etches of Si and SiO₂, and missed our mark. Three of those, all by halogens or their atoms, had a stage for which no path to a stable product was found, and the other five were off by 0.8 eV on average (about 80%). These checks, and any counts of repeated searches, are from calculations in our DFT code, another code. The quickest 26 of 28 steps that were searched afresh in both codes had the same sort of outcome, though in one a search found only a part of the path. Their r²SCAN+rVV10 barriers and other energies differed by a mean 0.018 eV (under 2%), and by at most 0.05 eV but for two reaction energies (0.13 and 0.28 eV), whose searches probably found different products. The other 2 weren't compared. RPBE has no dispersion term, so can put a state that dispersion binds, as it does a large adsorbed molecule, far too high. The methods' agreement is therefore also counted without it. A value “on a cluster” is a hybrid's on the slab, corrected to the named method on a cluster that is cut from it, and so isn't independent of that hybrid's."], "members": [{"member": "F", "r²SCAN+rVV10": -0.59, "CCSD(T) on a cluster": -0.49, "HSE06-D3(BJ)": -0.47, "rev-vdW-DF2": -0.51, "RPBE": 0.07, "ωB97M-V on a cluster": -0.52}, {"member": "Cl", "r²SCAN+rVV10": -0.2, "CCSD(T) on a cluster": -0.17, "HSE06-D3(BJ)": -0.18, "rev-vdW-DF2": -0.18, "RPBE": 0.07, "ωB97M-V on a cluster": -0.17}, {"member": "Br", "r²SCAN+rVV10": -0.24, "CCSD(T) on a cluster": -0.21, "HSE06-D3(BJ)": -0.22, "rev-vdW-DF2": -0.21, "RPBE": 0.07, "ωB97M-V on a cluster": -0.21}, {"member": "I", "note": "Its own record lists a doubt. Its layer is crowded, and the value includes that strain or its relief.", "r²SCAN+rVV10": -0.25, "HSE06-D3(BJ)": -0.25, "rev-vdW-DF2": -0.23, "RPBE": 0.04, "ωB97M-V on a cluster": -0.23}], "agreement": {"margin": 0.03, "all methods but CCSD(T) on a cluster and RPBE and ωB97M-V on a cluster": {"on_each_member's_sign": {"agree": 4, "disagree": 0}, "on_each_pair's_order": {"agree": 4, "disagree": 0, "too_close_to_tell": 2}}, "all methods": {"on_each_member's_sign": {"agree": 0, "disagree": 4}, "on_each_pair's_order": {"agree": 0, "disagree": 0, "too_close_to_tell": 6}}, "HSE06-D3(BJ) against r²SCAN+rVV10": {"on_each_member's_sign": {"agree": 4, "disagree": 0}, "on_each_pair's_order": {"agree": 5, "disagree": 0, "too_close_to_tell": 1}, "mean_difference": 0.04, "mean_absolute_difference_as_percent_of_the_mean_size": 12.5, "mean_absolute_difference_in_changes_between_members_as_percent_of_their_mean_size": 30.5}, "rev-vdW-DF2 against r²SCAN+rVV10": {"on_each_member's_sign": {"agree": 4, "disagree": 0}, "on_each_pair's_order": {"agree": 4, "disagree": 0, "too_close_to_tell": 2}, "mean_difference": 0.0375, "mean_absolute_difference_as_percent_of_the_mean_size": 11.7, "mean_absolute_difference_in_changes_between_members_as_percent_of_their_mean_size": 16.1}, "RPBE against r²SCAN+rVV10": {"on_each_member's_sign": {"agree": 0, "disagree": 4}, "on_each_pair's_order": {"agree": 0, "disagree": 0, "too_close_to_tell": 6}, "mean_difference": 0.382, "mean_absolute_difference_as_percent_of_the_mean_size": 119.5, "mean_absolute_difference_in_changes_between_members_as_percent_of_their_mean_size": 100.8}, "ωB97M-V on a cluster against r²SCAN+rVV10": {"on_each_member's_sign": {"agree": 4, "disagree": 0}, "on_each_pair's_order": {"agree": 5, "disagree": 0, "too_close_to_tell": 1}, "mean_difference": 0.0375, "mean_absolute_difference_as_percent_of_the_mean_size": 11.7, "mean_absolute_difference_in_changes_between_members_as_percent_of_their_mean_size": 12.7}, "CCSD(T) on a cluster against r²SCAN+rVV10": {"on_each_member's_sign": {"agree": 3, "disagree": 0}, "on_each_pair's_order": {"agree": 3, "disagree": 0}, "mean_difference": 0.0533, "mean_absolute_difference_as_percent_of_the_mean_size": 15.5, "mean_absolute_difference_in_changes_between_members_as_percent_of_their_mean_size": 17.9}}}, {"quantity": "the reaction energy, in eV", "methods_and_checks": ["Plane-wave PAW DFT on slabs in VASP 6.6.1, with no zero-point terms. A learned potential proposed the structures, r²SCAN+rVV10 converged them, and any other method is a single point on those. Where 17 saddles from the same search were set against experiments, mostly for small molecules on silicon and metals, r²SCAN+rVV10's energy from the gas was off by 0.38 eV on average (70% of their mean size), and too low in 16. Against seven measured activation energies of eliminations from silanes, halodisilanes and germanes in the gas, r²SCAN+rVV10 with zero-point terms was off by 0.18 eV on average (8%), and missed our mark on the changes between like reactions (0.28 eV off, or about 100% of their mean size). On those molecules ωB97M-V (7%) and CCSD(T) (5%) met our marks. The highest step of one atom's removal didn't predict the measured activation energies of eight whole etches of Si and SiO₂, and missed our mark. Three of those, all by halogens or their atoms, had a stage for which no path to a stable product was found, and the other five were off by 0.8 eV on average (about 80%). These checks, and any counts of repeated searches, are from calculations in our DFT code, another code. The quickest 26 of 28 steps that were searched afresh in both codes had the same sort of outcome, though in one a search found only a part of the path. Their r²SCAN+rVV10 barriers and other energies differed by a mean 0.018 eV (under 2%), and by at most 0.05 eV but for two reaction energies (0.13 and 0.28 eV), whose searches probably found different products. The other 2 weren't compared. RPBE has no dispersion term, so can put a state that dispersion binds, as it does a large adsorbed molecule, far too high. The methods' agreement is therefore also counted without it. A value “on a cluster” is a hybrid's on the slab, corrected to the named method on a cluster that is cut from it, and so isn't independent of that hybrid's."], "members": [{"member": "F", "r²SCAN+rVV10": 0.14, "CCSD(T) on a cluster": 0.09, "HSE06-D3(BJ)": 0.1, "rev-vdW-DF2": 0.1, "RPBE": 0.34, "ωB97M-V on a cluster": 0.12}, {"member": "Cl", "r²SCAN+rVV10": 0.04, "CCSD(T) on a cluster": 0.03, "HSE06-D3(BJ)": 0.14, "rev-vdW-DF2": 0.05, "RPBE": 0.2, "ωB97M-V on a cluster": 0.07}, {"member": "Br", "r²SCAN+rVV10": 0.08, "CCSD(T) on a cluster": 0.13, "HSE06-D3(BJ)": 0.25, "rev-vdW-DF2": 0.11, "RPBE": 0.18, "ωB97M-V on a cluster": 0.15}, {"member": "I", "note": "Its own record lists a doubt. Its layer is crowded, and the value includes that strain or its relief. It's to the lowest product found. The path's own is +0.02 eV in r²SCAN+rVV10.", "r²SCAN+rVV10": -0.07, "HSE06-D3(BJ)": 0.22, "rev-vdW-DF2": 0.02, "RPBE": -0.07}], "agreement": {"margin": 0.03, "all methods but CCSD(T) on a cluster and RPBE and ωB97M-V on a cluster": {"on_each_member's_sign": {"agree": 3, "disagree": 1}, "on_each_pair's_order": {"agree": 1, "disagree": 4, "too_close_to_tell": 1}}, "all methods": {"on_each_member's_sign": {"agree": 2, "disagree": 1, "too_close_to_tell": 1}, "on_each_pair's_order": {"agree": 0, "disagree": 4, "too_close_to_tell": 2}}, "HSE06-D3(BJ) against r²SCAN+rVV10": {"on_each_member's_sign": {"agree": 3, "disagree": 1}, "on_each_pair's_order": {"agree": 1, "disagree": 4, "too_close_to_tell": 1}, "mean_difference": 0.13, "mean_absolute_difference_as_percent_of_the_mean_size": 181.8, "mean_absolute_difference_in_changes_between_members_as_percent_of_their_mean_size": 158.2}, "rev-vdW-DF2 against r²SCAN+rVV10": {"on_each_member's_sign": {"agree": 3, "disagree": 0, "too_close_to_tell": 1}, "on_each_pair's_order": {"agree": 4, "disagree": 0, "too_close_to_tell": 2}, "mean_difference": 0.0225, "mean_absolute_difference_as_percent_of_the_mean_size": 51.5, "mean_absolute_difference_in_changes_between_members_as_percent_of_their_mean_size": 61.2}, "RPBE against r²SCAN+rVV10": {"on_each_member's_sign": {"agree": 4, "disagree": 0}, "on_each_pair's_order": {"agree": 5, "disagree": 0, "too_close_to_tell": 1}, "mean_difference": 0.115, "mean_absolute_difference_as_percent_of_the_mean_size": 139.4, "mean_absolute_difference_in_changes_between_members_as_percent_of_their_mean_size": 98.5}, "CCSD(T) on a cluster against r²SCAN+rVV10": {"on_each_member's_sign": {"agree": 2, "disagree": 0, "too_close_to_tell": 1}, "on_each_pair's_order": {"agree": 2, "disagree": 1}, "mean_difference": -0.00333, "mean_absolute_difference_as_percent_of_the_mean_size": 42.3, "mean_absolute_difference_in_changes_between_members_as_percent_of_their_mean_size": 100.0}, "ωB97M-V on a cluster against r²SCAN+rVV10": {"on_each_member's_sign": {"agree": 3, "disagree": 0}, "on_each_pair's_order": {"agree": 2, "disagree": 0, "too_close_to_tell": 1}, "mean_difference": 0.0267, "mean_absolute_difference_as_percent_of_the_mean_size": 46.2, "mean_absolute_difference_in_changes_between_members_as_percent_of_their_mean_size": 90.0}}}]}